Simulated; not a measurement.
{"series": "surface segregation, as the face changes (dopant: In; crystal: Ge; cover: Cl)", "what_changes": "the face", "about": "These values are gathered from the members' own records, and the series may have further members that aren't given here. A pair of members is compared in the methods that have both. The methods disagree on it if two put it in opposite orders, each by more than any stated margin, and it's otherwise too close to tell if one is within that margin. Signs are counted likewise. A percentage is null where the mean size is within the margin. Agreement between methods doesn't show that they're right.", "quantities": [{"quantity": "the segregation energy from a deep layer to the lowest site in the outermost layer of the atoms that it replaces, with any cover left in place, in eV", "methods_and_checks": ["Plane-wave PAW DFT on slabs in the DFT code, with no zero-point terms. The structures were relaxed with r²SCAN+rVV10, and any other method is a single point on those. This sort of step missed our check against measurements. Against 6 measured segregation enthalpies on Si(001) and Ge(001), r²SCAN+rVV10 was off by 0.29 eV on average (53% of their mean size), and too low in 4. On the same structures the error was 0.30 eV (53%) in HSE06-D3(BJ), 0.26 eV (47%) in rev-vdW-DF2, 0.28 eV (51%) in RPBE. Of 9 differences over 0.3 eV between those cases, r²SCAN+rVV10 had the right sign in 8, and was off by 0.39 eV (72%) on average. The references are all one laboratory's, from growth that may not have reached equilibrium, and no compound was checked. RPBE has no dispersion term, so can put a state that dispersion binds, as it does a large adsorbed molecule, far too high. The methods' agreement is therefore also counted without it. "], "members": [{"member": "(001)-2×1, in a cell of four dimers", "r²SCAN+rVV10": -0.57, "HSE06-D3(BJ)": -0.53, "rev-vdW-DF2": -0.55, "RPBE": -0.59}, {"member": "(110)", "note": "The program warned of one of its states in HSE06-D3(BJ).", "r²SCAN+rVV10": -0.38, "HSE06-D3(BJ)": -0.3, "rev-vdW-DF2": -0.45, "RPBE": -0.52}], "agreement": {"margin": 0.03, "all methods but RPBE": {"on_each_member's_sign": {"agree": 2, "disagree": 0}, "on_each_pair's_order": {"agree": 1, "disagree": 0}}, "all methods": {"on_each_member's_sign": {"agree": 2, "disagree": 0}, "on_each_pair's_order": {"agree": 1, "disagree": 0}}, "HSE06-D3(BJ) against r²SCAN+rVV10": {"on_each_member's_sign": {"agree": 2, "disagree": 0}, "on_each_pair's_order": {"agree": 1, "disagree": 0}, "mean_difference": 0.06, "mean_absolute_difference_as_percent_of_the_mean_size": 12.6, "mean_absolute_difference_in_changes_between_members_as_percent_of_their_mean_size": 21.1}, "rev-vdW-DF2 against r²SCAN+rVV10": {"on_each_member's_sign": {"agree": 2, "disagree": 0}, "on_each_pair's_order": {"agree": 1, "disagree": 0}, "mean_difference": -0.025, "mean_absolute_difference_as_percent_of_the_mean_size": 9.5, "mean_absolute_difference_in_changes_between_members_as_percent_of_their_mean_size": 47.4}, "RPBE against r²SCAN+rVV10": {"on_each_member's_sign": {"agree": 2, "disagree": 0}, "on_each_pair's_order": {"agree": 1, "disagree": 0}, "mean_difference": -0.08, "mean_absolute_difference_as_percent_of_the_mean_size": 16.8, "mean_absolute_difference_in_changes_between_members_as_percent_of_their_mean_size": 63.2}}}, {"quantity": "the segregation energy from a deep layer to the lowest site in the second outermost layer of the atoms that it replaces, with any cover left in place, in eV", "methods_and_checks": ["Plane-wave PAW DFT on slabs in the DFT code, with no zero-point terms. The structures were relaxed with r²SCAN+rVV10, and any other method is a single point on those. This sort of step missed our check against measurements. Against 6 measured segregation enthalpies on Si(001) and Ge(001), r²SCAN+rVV10 was off by 0.29 eV on average (53% of their mean size), and too low in 4. On the same structures the error was 0.30 eV (53%) in HSE06-D3(BJ), 0.26 eV (47%) in rev-vdW-DF2, 0.28 eV (51%) in RPBE. Of 9 differences over 0.3 eV between those cases, r²SCAN+rVV10 had the right sign in 8, and was off by 0.39 eV (72%) on average. The references are all one laboratory's, from growth that may not have reached equilibrium, and no compound was checked. RPBE has no dispersion term, so can put a state that dispersion binds, as it does a large adsorbed molecule, far too high. The methods' agreement is therefore also counted without it. "], "members": [{"member": "(001)-2×1, in a cell of four dimers", "r²SCAN+rVV10": -0.07, "HSE06-D3(BJ)": -0.06, "rev-vdW-DF2": -0.07, "RPBE": -0.05}, {"member": "(110)", "r²SCAN+rVV10": -0.07, "HSE06-D3(BJ)": -0.02, "rev-vdW-DF2": -0.13, "RPBE": -0.12}], "agreement": {"margin": 0.03, "all methods but RPBE": {"on_each_member's_sign": {"agree": 1, "disagree": 0, "too_close_to_tell": 1}, "on_each_pair's_order": {"agree": 0, "disagree": 1}}, "all methods": {"on_each_member's_sign": {"agree": 1, "disagree": 0, "too_close_to_tell": 1}, "on_each_pair's_order": {"agree": 0, "disagree": 1}}, "HSE06-D3(BJ) against r²SCAN+rVV10": {"on_each_member's_sign": {"agree": 1, "disagree": 0, "too_close_to_tell": 1}, "on_each_pair's_order": {"agree": 0, "disagree": 0, "too_close_to_tell": 1}, "mean_difference": 0.03, "mean_absolute_difference_as_percent_of_the_mean_size": 42.9, "mean_absolute_difference_in_changes_between_members_as_percent_of_their_mean_size": null}, "rev-vdW-DF2 against r²SCAN+rVV10": {"on_each_member's_sign": {"agree": 2, "disagree": 0}, "on_each_pair's_order": {"agree": 0, "disagree": 0, "too_close_to_tell": 1}, "mean_difference": -0.03, "mean_absolute_difference_as_percent_of_the_mean_size": 42.9, "mean_absolute_difference_in_changes_between_members_as_percent_of_their_mean_size": null}, "RPBE against r²SCAN+rVV10": {"on_each_member's_sign": {"agree": 2, "disagree": 0}, "on_each_pair's_order": {"agree": 0, "disagree": 0, "too_close_to_tell": 1}, "mean_difference": -0.015, "mean_absolute_difference_as_percent_of_the_mean_size": 50.0, "mean_absolute_difference_in_changes_between_members_as_percent_of_their_mean_size": null}}}, {"quantity": "the segregation energy from a deep layer to a bare top site, whose covering atom goes to the gas as half a molecule, in eV", "methods_and_checks": ["Plane-wave PAW DFT on slabs in the DFT code, with no zero-point terms. The structures were relaxed with r²SCAN+rVV10, and any other method is a single point on those. This sort of step missed our check against measurements. Against 6 measured segregation enthalpies on Si(001) and Ge(001), r²SCAN+rVV10 was off by 0.29 eV on average (53% of their mean size), and too low in 4. On the same structures the error was 0.30 eV (53%) in HSE06-D3(BJ), 0.26 eV (47%) in rev-vdW-DF2, 0.28 eV (51%) in RPBE. Of 9 differences over 0.3 eV between those cases, r²SCAN+rVV10 had the right sign in 8, and was off by 0.39 eV (72%) on average. The references are all one laboratory's, from growth that may not have reached equilibrium, and no compound was checked. RPBE has no dispersion term, so can put a state that dispersion binds, as it does a large adsorbed molecule, far too high. The methods' agreement is therefore also counted without it. "], "members": [{"member": "(001)-2×1, in a cell of four dimers", "r²SCAN+rVV10": 1.35, "HSE06-D3(BJ)": 1.12, "rev-vdW-DF2": 1.36, "RPBE": 1.13}, {"member": "(110)", "r²SCAN+rVV10": 0.93, "HSE06-D3(BJ)": 0.76, "rev-vdW-DF2": 0.73, "RPBE": 0.28}], "agreement": {"margin": 0.03, "all methods but RPBE": {"on_each_member's_sign": {"agree": 2, "disagree": 0}, "on_each_pair's_order": {"agree": 1, "disagree": 0}}, "all methods": {"on_each_member's_sign": {"agree": 2, "disagree": 0}, "on_each_pair's_order": {"agree": 1, "disagree": 0}}, "HSE06-D3(BJ) against r²SCAN+rVV10": {"on_each_member's_sign": {"agree": 2, "disagree": 0}, "on_each_pair's_order": {"agree": 1, "disagree": 0}, "mean_difference": -0.2, "mean_absolute_difference_as_percent_of_the_mean_size": 17.5, "mean_absolute_difference_in_changes_between_members_as_percent_of_their_mean_size": 14.3}, "rev-vdW-DF2 against r²SCAN+rVV10": {"on_each_member's_sign": {"agree": 2, "disagree": 0}, "on_each_pair's_order": {"agree": 1, "disagree": 0}, "mean_difference": -0.095, "mean_absolute_difference_as_percent_of_the_mean_size": 9.2, "mean_absolute_difference_in_changes_between_members_as_percent_of_their_mean_size": 50.0}, "RPBE against r²SCAN+rVV10": {"on_each_member's_sign": {"agree": 2, "disagree": 0}, "on_each_pair's_order": {"agree": 1, "disagree": 0}, "mean_difference": -0.435, "mean_absolute_difference_as_percent_of_the_mean_size": 38.2, "mean_absolute_difference_in_changes_between_members_as_percent_of_their_mean_size": 102.4}}}]}